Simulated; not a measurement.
{"formula": "Y2Pd3Pt3", "space_group": "Pmmm", "property": "electric field gradients and quadrupole couplings", "method": {"name": "r²SCAN", "program": "our DFT code", "known_error": "These runs use's own PAW data, which differ from the ground state's."}, "notes": ["The gradients are for atoms at rest. Vzz is the tensor's principal value of largest size. A coupling is the size of eQVzz/h, for the isotope's tabulated quadrupole moment Q (Stone, IAEA, INDC(NDS)-0833, 2021). A site's number counts its element's sites in the structure's order.", "Spin–orbit coupling is left out, which can move the gradients at and beside Pt. In our tests it moved some heavy elements' by next to nothing, and Bi's in Bi₂Se₃ by over half."], "caution": "Some of these results are doubtful; see the notes after them.", "structure": {"cell": {"a": 4.057, "b": 4.086, "c": 8.292}, "sites": [["Y", "2q", 0, 0, 0.2498], ["Pd", "1b", 0.5, 0, 0], ["Pd", "2t", 0.5, 0.5, 0.2491], ["Pt", "1d", 0.5, 0, 0.5], ["Pt", "1e", 0, 0.5, 0], ["Pt", "1g", 0, 0.5, 0.5]], "relaxed_in": "r²SCAN", "starting_structure": "a calculated one from the Alexandria database"}, "values": {"sites": {"Y": {"Vzz_1e21_V_per_m2": -1.4, "asymmetry": 0.89}, "Pd1": {"Vzz_1e21_V_per_m2": -8.53, "asymmetry": 0.06, "isotope": "105Pd", "quadrupole_coupling_size_MHz": 136, "highest_NQR_line_MHz": 40.8}, "Pd2": {"Vzz_1e21_V_per_m2": -8.34, "asymmetry": 0.06, "isotope": "105Pd", "quadrupole_coupling_size_MHz": 133, "highest_NQR_line_MHz": 39.9}, "Pt1": {"Vzz_1e21_V_per_m2": -13.7, "asymmetry": 0.17, "Vzz_axis": "along b"}, "Pt2": {"Vzz_1e21_V_per_m2": -16.9, "asymmetry": 0.15, "Vzz_axis": "along a"}, "Pt3": {"Vzz_1e21_V_per_m2": -13.1, "asymmetry": 0.33, "Vzz_axis": "along a"}}}, "ground_state": {"method": "r²SCAN", "program": "our DFT code", "energy_above_hull_meV_per_atom": 0, "magnetic_order": "none"}, "notes_on_the_results": {"notes": ["By Löwdin's projections in our DFT code, Pt1's d orbitals hold 9.06 electrons, and dxy + dx²−y² − (dxz + dyz)/2 − dz² is +0.03, with z along the axis of Vzz; Pt2's d orbitals hold 9.10 electrons, and dxy + dx²−y² − (dxz + dyz)/2 − dz² is +0.02, with z along the axis of Vzz; Pt3's d orbitals hold 9.05 electrons, and dxy + dx²−y² − (dxz + dyz)/2 − dz² is +0.04, with z along the axis of Vzz. These counts move charge from anions to cations, so they compare only between sites with like neighbours, and to about 0.03 electron. A positive imbalance makes Vzz more positive, but uneven p orbitals, which aren't counted, often outweigh it.", "The gradient at Pd1, Pd2, Pt1, Pt2 and Pt3 is what is left of large parts that cancel. In our repeats of gradients over 0.3 × 10²¹ V/m² that passed our other checks, our DFT code's and VASP's sizes differed by over a quarter at 3 of 36 sites of Pd.", "At Y, Pd1 and Pd2, a coarser mesh of k-points may change the gradient by up to a quarter, or by 0.04 × 10²¹ V/m² where it is small.", "We haven't compared a gradient at Pt1, Pt2 and Pt3 with measurement, so the known error doesn't cover it.", "Where the asymmetry is near 1, Vzz's sign and axis say little."]}, "run_times": {"this_property": ["Our DFT code, r²SCAN single point with electric field gradients (8 atoms, 2,744 k-points): 65 s on 4 vCPUs (Intel Xeon).", "Our DFT code, r²SCAN single point with electric field gradients on a coarser k-mesh as a check (8 atoms, 1,352 k-points): 2.0 min on 4 vCPUs (Intel Xeon).", "Our DFT code, r²SCAN single point (8 atoms, 648 k-points): 39 s on 4 vCPUs (AMD EPYC).", "Together these used 15 vCPU-minutes."]}}